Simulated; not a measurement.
{"formula": "Ni2ZrSn", "space_group": "Fm-3m", "property": "relaxed structure and ground state", "method": {"name": "vdW-DF2", "program": "VASP 6.6.1", "in_general": "The crystal is relaxed with density functional theory in VASP, a plane-wave PAW code, using vdW-DF2, a nonlocal van der Waals functional, with spin. DFT starts from a learned potential's guess (PET-MAD or PET-OMat) where that lies near the starting structure, and from the starting structure too where the guess goes far. A few collinear magnetic orders are tried wherever a moment survives, and the relaxation keeps the starting symmetry unless such an order lowers it. All this is at 0 K, for perfectly ordered crystals, without zero-point energy, spin–orbit coupling or a Hubbard U. VASP gives the energies, forces and stresses, and our own optimiser moves the atoms and the cell, with the stress corrected for the finite cutoff."}, "structure": {"cell": {"a": 6.471}, "sites": [["Ni", "8c", 0.25, 0.25, 0.25], ["Zr", "4a", 0, 0, 0], ["Sn", "4b", 0.5, 0.5, 0.5]], "relaxed_in": "vdW-DF2", "starting_structure": "a measured one from the Crystallography Open Database", "before_relaxation": {"space_group": "Fm-3m", "cell": {"a": 6.276}, "sites": [["Ni", "8c", 0.25, 0.25, 0.25], ["Zr", "4a", 0, 0, 0], ["Sn", "4b", 0.5, 0.5, 0.5]]}}, "values": {"volume_Å3_per_atom": 16.94, "density_g_per_cm3": 8.02, "formation_energy_eV_per_atom": -0.365, "band_gap_eV": 0.0, "magnetic_order": "none"}, "measured": ["Measured at an unlisted temperature: a = 6.276 Å (Journal of Magnetism and Magnetic Materials 30, 374, 1983; COD 1539558). The relaxed volume is 9.6% larger."], "notes_on_the_results": {"notes": ["Relaxed Ni₂ZrSn: space group Fm-3m, 4 atoms in the primitive cell, 16.94 Å³ per atom, 8.02 g/cm³", "Neighbours: Ni has 4 Sn at 2.80 Å, 4 Zr at 2.80 Å and 6 Ni at 3.24 Å. Zr has 8 Ni at 2.80 Å and 6 Sn at 3.24 Å. Sn has 8 Ni at 2.80 Å and 6 Zr at 3.24 Å.", "Formation energy: −0.365 eV per atom, from ferromagnetic fcc Ni (space group Fm-3m), hcp Zr (space group P6_3/mmc) and grey Sn (space group Fd-3m).", "Magnetism: no moments. No lower state came from starting with parallel spins.", "Band gap (vdW-DF2): none, so it is a metal. The density of states at the Fermi level, averaged over about 0.1 eV, is 0.59 per eV per atom."]}, "run_times": {"this_calculation": ["VASP, vdW-DF2 single point, 4 runs (4 atoms, light settings): from 25 s (4×4×4 k-mesh, spin-polarised) to 50 s (7×7×7 k-mesh, spin-polarised) on 16 vCPUs, summing to 2.5 min.", "The learned potential PET-OMat, finite-difference Hessian to precondition DFT's relaxation, 2 runs (4 atoms): 8 to 12 s each on 4 vCPUs (Intel Xeon).", "VASP, vdW-DF2 relaxation, 2 runs (4 atoms, 3 steps): 85 s (7×7×7 k-mesh) and 3.1 min (12×12×12 k-mesh) on 16 vCPUs.", "VASP, vdW-DF2 single point with band energies (4 atoms, 9×9×9 k-mesh, bands at 72 k-points): 82 s on 16 vCPUs (AMD EPYC).", "Together these used 2.2 vCPU-hours."]}}